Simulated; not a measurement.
{"molecule": "TiCl3(NSi2H6)", "what": "The cross section and rate for the ionisation of trichloro(disilylamido)titanium by electrons, with its polarisability, in the gas", "formula": "H6Cl3NSi2Ti", "ligands": {"NSi2H6": "disilylamido"}, "about": "Each species is calculated as one molecule in vacuum, in its lowest form found. Molecules are chosen to fill series, and some have never been made.", "series": ["The ions of MCl3(NSi2H6), in the gas", "The ions of TiCl3X, in the gas"], "method": {"structure": "The lowest form found of the neutral, a singlet, from starts that the learned potential OrbMol-v2 proposed. It was relaxed in ωB97X-D3(BJ), in PySCF.", "cross_section": "The binary-encounter-Bethe (BEB) model of Kim and Rudd (Phys. Rev. A 50, 3954), a formula with no fitted constant, on the binding and kinetic energies of Hartree–Fock orbitals from PySCF 2.15.1. Those are in def2-TZVP. The level with the largest share (96%) of the orbital that ωB97X-D3(BJ)'s ion lacks is moved to ωB97M-V's vertical ionisation energy, as is any that lies above that, and the others keep Hartree–Fock's energies, which are often too deep. The rates depend strongly on those levels, so they're rougher than the peak. It's the total over all the ions that a collision gives, but leaves out excitation followed by autoionisation. Orbitals of like energies are listed together. Atoms beyond Ne have that basis uncontracted, and SBKJC core potentials, after Huo and Kim (Chem. Phys. Lett. 319, 576). Ionisation from those cores is left out.", "on_G₀W₀'s_levels": "The same sum, on ωB97X-D3(BJ)'s orbitals in that basis, with their binding energies from PySCF's G₀W₀ (density-fitted, by analytic continuation), and with no level moved. Each estimates a band of the photoelectron spectrum, without spin–orbit coupling, though beyond about 20 eV a real band often breaks up into satellites. Levels that DFT puts deeper than 40 eV only keep DFT's energies, and are marked so. A level's make-up is Löwdin's, in the free atoms' orbitals.", "dipole_and_polarisability": "ωB97M-V without its VV10 term, in PySCF, with all electrons in x2c-TZVPPall and diffuse functions. The polarisability is the electronic part alone, from the dipole in small static fields."}, "checks_against_measurements": ["On 1 measured peak cross section of a transition metal's compound, BEB on Hartree–Fock's levels is off by 0.30 Å² (2.0%), but that is too few to judge. BEB on G₀W₀'s levels is off by 9.7%.", "The rates, and the cross sections away from the peak, aren't checked.", "On 23 measured first photoelectron bands of transition metals' compounds (mostly closed shells), G₀W₀ is off by a mean of 0.25 eV (2.6%) and at most 0.7 eV, which passes the limit of 5% that was set beforehand. Their deeper levels aren't checked.", "On 16 measured polarisabilities (of hydrides, halides, three metallocenes and OsO4), ωB97M-V is off by a mean of 0.31 Å³ (3.6%), which passes the limit of 6% that was set beforehand, as do its trends. It had no case like this one, so this counts as unchecked."], "vertical_ionisation_energy_eV": {"ωB97M-V": 10.29, "PBE0-D3(BJ)": 9.97, "r²SCAN-D4": 9.77, "B2GP-PLYP-D3(BJ)": 10.3, "CCSD(T)": 10.39}, "Hartree–Fock_orbitals_[binding_eV,kinetic_eV,electrons]": [[11.6, 32.6, 2, "moved to the ionisation energy"], [12.6, 23.5, 4], [13.0, 23.3, 4], [13.6, 18.2, 2], [13.6, 22.1, 4], [14.0, 20.1, 2], [14.0, 24.9, 2], [14.4, 31.6, 4], [14.9, 28.8, 2], [15.3, 22.9, 2], [15.5, 27.6, 2], [16.0, 29.1, 2], [19.4, 18.2, 2], [20.9, 15.6, 2], [29.6, 16.7, 6], [30.9, 47.3, 2], [54.5, 66.3, 6], [84.9, 37.7, 2], [423.7, 601.9, 2]], "BEB_cross_section_Å²": {"12 eV": 0.211, "15 eV": 1.86, "20 eV": 7.09, "30 eV": 14.3, "50 eV": 19.8, "70 eV": 20.9, "100 eV": 20.1, "200 eV": 15.7, "500 eV": 9.11, "1000 eV": 5.48}, "its_peak": {"eV": 72, "Å²": 20.9}, "BEB_rate_coefficient_for_Maxwellian_electrons_m³_per_s": {"kT = 2 eV": {"value": 2.8e-16, "with_the_methods'_highest_and_lowest_ionisation_energies": [2.7e-16, 3.1e-16]}, "kT = 3 eV": {"value": 3e-15, "with_the_methods'_highest_and_lowest_ionisation_energies": [2.9e-15, 3.2e-15]}, "kT = 5 eV": {"value": 2.4e-14, "with_the_methods'_highest_and_lowest_ionisation_energies": [2.3e-14, 2.4e-14]}, "kT = 10 eV": {"value": 1.4e-13, "with_the_methods'_highest_and_lowest_ionisation_energies": [1.4e-13, 1.4e-13]}}, "on_G₀W₀'s_levels": {"G₀W₀_levels_[binding_eV,kinetic_eV,electrons,make-up]": [[10.7, 34.2, 2, "45% N 2p, 26% Cl 3p"], [11.5, 24.5, 2, "99% Cl 3p"], [11.8, 23.7, 2, "74% Cl 3p"], [12.1, 23.4, 2, "73% Cl 3p"], [12.1, 25.8, 2, "37% Cl 3p, 33% H 1s"], [12.6, 23.2, 4, "54% Cl 3p"], [12.8, 19.2, 2, "40% H 1s, 29% Cl 3p"], [12.8, 26.8, 2, "56% Cl 3p"], [13.0, 22.4, 2, "59% Cl 3p"], [13.1, 33.7, 4, "76% Cl 3p"], [13.5, 31.9, 2, "76% Cl 3p"], [14.0, 23.7, 2, "32% N 2p, 29% Si 3p"], [14.2, 28.6, 2, "38% N 2p, 24% H 1s"], [14.5, 27.8, 2, "35% N 2p, 25% Si 3p"], [17.8, 19.1, 2, "40% H 1s, 34% Si 3s"], [19.0, 15.3, 2, "40% Si 3s, 28% H 1s"], [24.5, 16.7, 4, "92% Cl 3s"], [24.8, 18.6, 2, "81% Cl 3s"], [25.8, 45.6, 2, "57% N 2s"], [46.6, 65.1, 6, "98% Ti 3p", "DFT's"], [71.9, 37.0, 2, "97% Ti 3s", "DFT's"], [392.6, 601.3, 2, "100% N 1s", "DFT's"]], "BEB_cross_section_Å²": {"12 eV": 0.209, "15 eV": 3.2, "20 eV": 9.24, "30 eV": 17.2, "50 eV": 23.0, "70 eV": 23.9, "100 eV": 22.8, "200 eV": 17.6, "500 eV": 10.1, "1000 eV": 6.07}, "its_peak": {"eV": 68, "Å²": 23.9}, "BEB_rate_coefficient_for_Maxwellian_electrons_m³_per_s": {"kT = 2 eV": 4.1e-16, "kT = 3 eV": 4.2e-15, "kT = 5 eV": 3.1e-14, "kT = 10 eV": 1.7e-13}, "agreement": "Its first level, at 10.69 eV, is 4% above ωB97M-V's vertical ionisation energy. Its peak is 14% above that on Hartree–Fock's levels, and its rate at kT = 3 eV is 41% above theirs."}, "in_ωB97M-V": {"dipole_moment_D": 2.36, "mean_polarisability_Å³": 20.5}, "atoms_in_ωB97X-D3(BJ)_Å": "Ti 0.000 0.000 0.000; Cl -0.958 -1.550 1.209; Cl -1.382 0.814 -1.475; Cl 0.842 1.584 1.250; Si 2.622 -1.497 -0.045; N 1.336 -0.758 -0.974; Si 1.385 -0.789 -2.726; H 2.287 -1.317 1.387; H 3.908 -0.828 -0.359; H 2.705 -2.940 -0.375; H 1.425 0.590 -3.263; H 0.214 -1.520 -3.259; H 2.634 -1.507 -3.095", "run_times": ["ωB97X-D3(BJ) relaxations of a neutral species, with its vibrations, and its single points in four functionals and with spin–orbit coupling, and its ions at that structure, its Hartree–Fock orbitals and its dipole in small fields, in PySCF (13 atoms): 1,325 s on 8 vCPUs (AMD EPYC).", "ωB97X-D3(BJ) single points of a neutral and its cation, with the neutral's Hartree–Fock orbitals and G0W0 levels, in PySCF (13 atoms): 298 s on 8 vCPUs (AMD EPYC)."]}